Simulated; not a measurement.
{"formula": "BaSb2F8", "space_group": "C2/m", "property": "surface energy and band edges", "of": {"face": "(1 0 0)", "termination": "F, with Sb at 1.24 Å beneath it as cut"}, "method": {"name": "r²SCAN+rVV10 on a slab, with HSE06 for the band edges that are marked so", "program": "dft", "known_error": "In our tests on ten faces, ionisation energies were on average 0.4 eV off in HSE06 and 0.8 in r²SCAN, and up to 1.1 and 1.7 too low (MgO), and seven faces' affinities 0.3 and 0.4 eV off on average, and up to 0.9 and 1.2; the surface energy is untested."}, "notes": ["The band edges are the crystal's own, and leave out the face's states in the gap.", "The cut isn't flat, but goes round some atoms.", "The cut breaks 6.8 Ba–F (2.65 Å) bonds per nm², for the two new faces together.", "The slab is bare and stoichiometric. A learned potential (PET-OMat) chose its cut and starting positions, from which r²SCAN+rVV10 relaxed it, with its middle held. A reconstruction may have been missed.", "The values leave out spin–orbit coupling.", "The remaining notes are on the crystal's structure and ground state.", "The gap of a halide in r²SCAN+rVV10 is typically 25 to 35% too narrow, by our tests."], "caution": "Some of these results are doubtful; see the notes after them.", "structure": {"cell": {"a": 11.648, "b": 6.778, "c": 4.366, "beta": 100.46}, "sites": [["Ba", "2a", 0, 0, 0], ["Sb", "4i", 0.3399, 0, 0.518], ["F", "4i", 0.2313, 0, 1.1137], ["F", "4i", 0.4524, 0, 0.2225], ["F", "8j", 0.1234, 0.1975, 0.5347]], "relaxed_in": "r²SCAN+rVV10", "starting_structure": "a calculated one from the Alexandria database", "slab": {"atoms": 33, "thickness_A": 17.2, "surface_cell": {"a": 4.37, "b": 6.78, "gamma": 90.0}}}, "values": {"surface_energy_J_per_m2": 0.39, "ionisation_energy_eV": 7.72, "electron_affinity_eV": 2.88, "ionisation_energy_hse06_eV": 8.28, "electron_affinity_hse06_eV": 2.56, "gap_at_face_eV": 4.63, "filled_surface_states_above_valence_top_eV": 0.2, "tensile_surface_stress_averaged_over_directions_N_per_m": 0.6, "outer_atoms_move_out_from_slab_middle_A": {"F": 0.06}}, "ground_state": {"method": "r²SCAN+rVV10", "program": "dft", "energy_above_hull_meV_per_atom": 43, "magnetic_order": "none"}, "notes_on_the_results": {"notes": ["Relaxed in a learned potential, the crystal itself gains a little by distorting, which may have lowered this surface energy by up to 0.03 J/m².", "The remaining notes are on the crystal's structure and ground state.", "The crystal's relaxation moved far from the starting structure.", "The crystal's strongest bonds, judged by their lengths, formed layers before its relaxation, and now form a three-dimensional network."]}, "run_times": {"this_property": ["The learned potential PET-OMat, first guess at the structure, which DFT may not use (11 atoms): 6 s on 4 vCPUs (AMD EPYC).", "The learned potential PET-OMat, screening and relaxations of candidate slabs, 3 runs (at most 128 atoms): from 2.1 min (1 face) to 9.8 min (15 faces) on 16 vCPUs (AMD EPYC), summing to 15 min.", "r²SCAN+rVV10 relaxation in a fixed cell, 8 runs (cell with vacuum): from 22 s (33 atoms, 12 k-points, 6 steps) to 1.9 min (66 atoms, 6 k-points, 10 steps) on 16 vCPUs (Intel Xeon), summing to 7.7 min.", "r²SCAN+rVV10 single point, 7 runs: from 10 s (22 atoms, 36 k-points) to 53 s (66 atoms, 6 k-points, cell with vacuum) on 16 vCPUs (Intel Xeon), summing to 2.7 min.", "r²SCAN+rVV10 single point, 7 runs: from 8 s (11 atoms, 54 k-points) to 37 s (33 atoms, 4 k-points, cell with vacuum) on 4 vCPUs (Intel Xeon), summing to 2.8 min.", "r²SCAN+rVV10 single point with band energies, 2 runs (cell with vacuum): 38 s (33 atoms, 15 k-points, bands at 26 k-points) and 82 s (55 atoms, 9 k-points, bands at 20 k-points) on 16 vCPUs (Intel Xeon).", "r²SCAN+rVV10 single point with band energies, 2 runs (11 atoms, 36 k-points, bands at 1 k-point): 10 s each on 4 vCPUs (Intel Xeon).", "HSE06 single point with band energies (11 atoms, 36 k-points, bands at 4 k-points): 6 s on 16 vCPUs (AMD EPYC).", "HSE06 single point, 2 runs (cell with vacuum): 23 s (22 atoms, 6 k-points) and 39 s (33 atoms, 4 k-points) on 16 vCPUs (Intel Xeon).", "Together these used 7.9 vCPU-hours.", "These runs were for 6 cuts of its faces together."]}}